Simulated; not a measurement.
{"conductor": "Al (fcc)", "boundary": "Σ11 (113)[1-10] symmetric tilt boundary", "disorientation_deg": 50.5, "guest": "F", "series": ["The resistance that guests add to the Σ11 (113)[1-10] symmetric tilt boundary of Al (fcc)", "The resistance that F adds to conductors' grain boundaries"], "method": "Landauer transmission at zero bias between two semi-infinite perfect crystals, from plane-wave PAW DFT in our DFT code, in r²SCAN, PBEsol and LAK (the meta-GGA of Lebeda, Aschebrock and Kümmel), all on one structure. The junction's potential comes from a slab of 39 atoms, with about 15 Å or more of each crystal, k-points that span 38 Å or more, a Gaussian smearing of 0.1 eV and no search for lower electronic states. Each crystal's potential comes from a bulk run of its own. The plane waves fade out smoothly around 570 eV in r²SCAN, 510 eV in PBEsol and 570 eV in LAK. The conductance per area, G, is averaged over the electrons' energies at 300 K, with the atoms at rest, and is summed over 1,286 inequivalent k-points in r²SCAN, which the program refined. With G₁ and G₂ the perfect crystals' ballistic conductances, the specific resistance is 1/G − (1/G₁ + 1/G₂)/2, a formula that takes the arriving electrons' directions to be randomised. 1 fΩ m² is 10⁻¹⁵ Ω m². Those sizes and methods are of the cell with 7.56 guests per nm². The clean boundary has the same cutoffs, in its own repeat.", "structure_found_by": "The clean boundary is flat, ordered and at 0 K. 2,033 trials on interatomic potentials, ranked by the learned potential PET-MAD, proposed its forms. r²SCAN relaxed the best in a periodic bicrystal, whose boundaries are about 13 Å apart, and this is the lowest that ended soundly, or the simplest that ties with it. It was then set between two perfect crystals at r²SCAN's lattice, which were held at the offset of that bicrystal's grains, and r²SCAN relaxed the 18 Å between them again, in a slab with about 7 Å or more of each. At 1.08 guests per nm², a learned potential proposed the guest's sites, r²SCAN relaxed 6 of them, and the lowest sound one was taken. Each denser cell starts from that site in a smaller repeat, with no new search, so it needn't be the lowest form at its coverage, and whether it would form wasn't calculated. Every cell was relaxed as a bicrystal with guests at one of its two boundaries, whose grains could part and slide, and then between perfect crystals as the clean one was. The guests are an ordered array, and not a random one. The dilute guest had no moment over 0.1 μB, so no cell has spin.", "tests": "On 15 ordered grain boundaries in 11 conductors, 25 Å of each crystal in the slab changed the resistance by at most 0.5%. Relaxing a region about 10 Å thicker around each of those boundaries changed its resistance by at most 2%. As a second code, SIESTA with TBtrans repeated 200 of our smaller ordered boundaries in PBEsol, on the same structures and by the same formula. Of those, 95 had a guest, and 183 were drawn at random. It gave no result on 2 more. Our DFT code's whole resistance differed from SIESTA's by a median 1.3%, and by at most 20%. In seven null tests, in which the guest was the host's own atom in a shaken supercell, the resistance came within 1.5% of the clean boundary's, and our margin for a real change is twice that. Without the refined run, what the guests add in the main method moved by a median 0.2% of the clean boundary's resistance, and by at most 3%, in 51 cells of 19 cases. A null test at copper's coherent twin was then 3.6% off, so without that run the margin is 7% at a boundary that reflects under a tenth.", "lab_check": "We found no usable measurement of what a known amount of an impurity adds to a boundary's resistance. On elemental metals' clean boundaries this method missed its lab check, as in earlier studies, since real polycrystals resisted up to several times as much.", "the_dilute_site": {"about": "In r²SCAN, PBEsol and RPBE, on r²SCAN's structures, scaled to each method's lattice, at a fixed length and at 0 K. A negative energy favours the boundary over the guest's lowest site in the bulk. In 20 tests, twice the area moved such an energy by about 0.04 eV on average (3 to 6% of the mean size), and by 0.2 eV at most. The lab check above isn't of these energies.", "sort": "in place of Al", "distance_from_the_boundary's_plane_A": 0.25, "segregation_energy_eV": {"r²SCAN": -0.54, "PBEsol": -0.43, "RPBE": -0.45}}, "by_coverage": [{"guests_per_nm2": 1.08, "guests'_spacing_along_their_rows_and_between_those_A": [9.4, 9.9], "doubts": ["Some of these results are doubtful; see the notes after them."], "results": {"r²SCAN": {"specific_resistance_fOhm_m2": 0.402, "conductance_per_fOhm_m2": 0.9098, "perfect_crystal's_ballistic_conductance_per_fOhm_m2": 1.44, "percent_of_channels_reflected": 36.6, "program's_estimate_of_the_k_sum's_error_in_the_conductance_percent": 0.9}, "PBEsol": {"specific_resistance_fOhm_m2": 0.352, "conductance_per_fOhm_m2": 0.9888, "perfect_crystal's_ballistic_conductance_per_fOhm_m2": 1.52, "percent_of_channels_reflected": 34.8, "program's_estimate_of_the_k_sum's_error_in_the_conductance_percent": 0.8}, "LAK": {"specific_resistance_fOhm_m2": 0.415, "conductance_per_fOhm_m2": 0.8887, "perfect_crystal's_ballistic_conductance_per_fOhm_m2": 1.41, "percent_of_channels_reflected": 36.9, "program's_estimate_of_the_k_sum's_error_in_the_conductance_percent": 0.8}}, "clean_boundary's_specific_resistance_fOhm_m2": {"r²SCAN": 0.347, "PBEsol": 0.29, "LAK": 0.361}, "added_resistance_fOhm_m2": {"r²SCAN": 0.056, "PBEsol": 0.062, "LAK": 0.055}, "added_as_percent_of_the_clean": {"r²SCAN": 16, "PBEsol": 21, "LAK": 15}, "agreement": "All 3 methods with a value have it raise the resistance, by 15% to 21%.", "in_r²SCAN": {"guest's_neighbours_within_1.25_times_its_shortest_bonds_A": {"Al": [1.81, 1.86]}, "widening_over_the_clean_boundary_A": 0.02, "grains'_slide_from_the_start_A": 0.04, "largest_change_in_a_distance_under_3.5_A_from_the_start_A": 0.03, "guest's_Bader_charge_e": "left out, as the program doubted its basins"}, "notes_on_the_results": {"doubts": ["In r²SCAN and PBEsol and LAK this cell or the clean one lacks the second, refined self-consistent run, so their difference is less sure."]}}, {"guests_per_nm2": 2.52, "guests'_spacing_along_their_rows_and_between_those_A": [6.3, 6.3], "doubts": ["Some of these results are doubtful; see the notes after them."], "results": {"r²SCAN": {"specific_resistance_fOhm_m2": 0.484, "conductance_per_fOhm_m2": 0.8477, "perfect_crystal's_ballistic_conductance_per_fOhm_m2": 1.44, "percent_of_channels_reflected": 41.1, "program's_estimate_of_the_k_sum's_error_in_the_conductance_percent": 0.8}, "PBEsol": {"specific_resistance_fOhm_m2": 0.439, "conductance_per_fOhm_m2": 0.91, "perfect_crystal's_ballistic_conductance_per_fOhm_m2": 1.52, "percent_of_channels_reflected": 40.0, "program's_estimate_of_the_k_sum's_error_in_the_conductance_percent": 0.7}, "LAK": {"specific_resistance_fOhm_m2": 0.499, "conductance_per_fOhm_m2": 0.8281, "perfect_crystal's_ballistic_conductance_per_fOhm_m2": 1.41, "percent_of_channels_reflected": 41.4, "program's_estimate_of_the_k_sum's_error_in_the_conductance_percent": 0.7}}, "clean_boundary's_specific_resistance_fOhm_m2": {"r²SCAN": 0.347, "PBEsol": 0.29, "LAK": 0.361}, "added_resistance_fOhm_m2": {"r²SCAN": 0.138, "PBEsol": 0.15, "LAK": 0.139}, "added_as_percent_of_the_clean": {"r²SCAN": 40, "PBEsol": 52, "LAK": 38}, "agreement": "All 3 methods with a value have it raise the resistance, by 38% to 52%.", "in_r²SCAN": {"guest's_neighbours_within_1.25_times_its_shortest_bonds_A": {"Al": [1.82, 1.85]}, "widening_over_the_clean_boundary_A": 0.06, "grains'_slide_from_the_start_A": 0.22, "largest_change_in_a_distance_under_3.5_A_from_the_start_A": 0.09, "guest's_Bader_charge_e": "left out, as the program doubted its basins"}, "notes_on_the_results": {"doubts": ["In r²SCAN and PBEsol and LAK this cell or the clean one lacks the second, refined self-consistent run, so their difference is less sure."]}}, {"guests_per_nm2": 7.56, "guests'_spacing_along_their_rows_and_between_those_A": [2.8, 4.7], "doubts": ["Some of these results are doubtful; see the notes after them."], "results": {"r²SCAN": {"specific_resistance_fOhm_m2": 0.914, "conductance_per_fOhm_m2": 0.6211, "perfect_crystal's_ballistic_conductance_per_fOhm_m2": 1.44, "percent_of_channels_reflected": 56.8, "program's_estimate_of_the_k_sum's_error_in_the_conductance_percent": 0.6}, "PBEsol": {"specific_resistance_fOhm_m2": 0.855, "conductance_per_fOhm_m2": 0.6599, "perfect_crystal's_ballistic_conductance_per_fOhm_m2": 1.51, "percent_of_channels_reflected": 56.4, "program's_estimate_of_the_k_sum's_error_in_the_conductance_percent": 0.7}, "LAK": {"specific_resistance_fOhm_m2": 0.957, "conductance_per_fOhm_m2": 0.6, "perfect_crystal's_ballistic_conductance_per_fOhm_m2": 1.41, "percent_of_channels_reflected": 57.4, "program's_estimate_of_the_k_sum's_error_in_the_conductance_percent": 0.6}}, "clean_boundary's_specific_resistance_fOhm_m2": {"r²SCAN": 0.347, "PBEsol": 0.29, "LAK": 0.361}, "added_resistance_fOhm_m2": {"r²SCAN": 0.568, "PBEsol": 0.565, "LAK": 0.596}, "added_as_percent_of_the_clean": {"r²SCAN": 164, "PBEsol": 195, "LAK": 165}, "agreement": "All 3 methods with a value have it raise the resistance, by 164% to 195%.", "in_r²SCAN": {"guest's_neighbours_within_1.25_times_its_shortest_bonds_A": {"Al": [1.81, 1.88]}, "widening_over_the_clean_boundary_A": -0.09, "grains'_slide_from_the_start_A": 1.2, "largest_change_in_a_distance_under_3.5_A_from_the_start_A": 0.86, "guest's_Bader_charge_e": "left out, as the program doubted its basins"}, "notes_on_the_results": {"doubts": ["From its start at the searched site the grains slid by 1.2 Å, and neighbours' distances changed by up to 0.9 Å. So the boundary has changed its form, and the added resistance includes that.", "In r²SCAN and PBEsol and LAK this cell or the clean one lacks the second, refined self-consistent run, so their difference is less sure."]}}], "the_boundary": {"about": "In r²SCAN, for the clean boundary in the periodic bicrystal. A bond joins atoms within 3.41 Å. An atom is disturbed if its neighbours lie, as a root mean square, over a tenth of the shortest bond from their places in either grain. So small an energy is sensitive to the k-points. ", "lattice_constants_A": [3.995, 3.995, 3.995], "energy_J_m2": 0.238, "excess_volume_A3_per_A2": 0.19, "repeat's_area_A2": 13.2, "the_boundary's_plane_is": "a mirror", "disturbed_atoms_per_nm2": 22.7, "net_bonds_missing_per_nm2": 7.6, "shortest_distances_A": {"bicrystal": {"Al–Al": 2.67}, "bulk": {"Al–Al": 2.82}}}, "structure_at_7.56_guests_per_nm2": {"guest's_place_among_the_atoms_between_counted_from_0": 6, "repeat_in_the_plane_A": [[2.8246, 0.0, 0.0], [1.4123, 4.6841, 0.0]], "lower_crystal": {"fills_the_heights_below_A": 4.323, "vectors_A": [[-2.8246, 0.0, 0.0], [1.4123, -4.6841, 0.0], [1.4123, -2.1292, 1.2044]], "atoms_A": [["Al", 0.707, 1.131, 6.13]]}, "atoms_between_A": [["Al", 2.119, 3.271, 4.941], ["Al", 0.707, 1.153, 6.118], ["Al", 3.531, 3.707, 7.357], ["Al", 2.119, 1.565, 8.526], ["Al", 2.119, 4.128, 9.77], ["Al", 0.706, 2.023, 10.926], ["F", 3.53, 4.306, 13.001], ["Al", 2.118, 1.406, 13.291], ["Al", 3.53, 3.356, 14.627], ["Al", 0.705, 0.797, 15.848], ["Al", 2.117, 2.916, 17.061], ["Al", 2.117, 0.355, 18.257], ["Al", 3.529, 2.495, 19.473], ["Al", 2.117, 4.626, 20.693], ["Al", 2.117, 2.062, 21.876]], "upper_crystal": {"fills_the_heights_above_A": 22.499, "vectors_A": [[2.8246, 0.0, 0.0], [-1.4123, 4.6841, 0.0], [-1.4123, 2.1292, 1.2044]], "atoms_A": [["Al", 0.704, -0.072, 20.693]]}}, "run_times": ["r²SCAN relaxation between two leads, in our DFT code, 2 runs (27 atoms): 7 to 44 s each on 16 vCPUs (AMD EPYC, Intel Xeon 6975P-C).", "r²SCAN relaxation of a bicrystal and its third vector, in our DFT code, 2 runs (154 atoms): 15 to 86 s each on 32 vCPUs (AMD EPYC, Intel Xeon).", "r²SCAN relaxation between two leads, in our DFT code, 2 runs (81 to 189 atoms): 76 to 126 s each on 32 vCPUs (AMD EPYC).", "r²SCAN transmission in our DFT code, 2 runs (117 to 273 atoms): 76 to 342 s each on one H100.", "PBEsol transmission in our DFT code, 2 runs (117 to 273 atoms): 75 to 276 s each on one H100.", "LAK transmission in our DFT code, 2 runs (117 to 273 atoms): 76 to 293 s each on one H100.", "r²SCAN transmission in our DFT code, 2 runs (39 atoms): 274 to 557 s each on 16 vCPUs (AMD EPYC, Intel Xeon).", "PBEsol transmission in our DFT code, 2 runs (39 atoms): 367 to 628 s each on 16 vCPUs (AMD EPYC).", "LAK transmission in our DFT code, 2 runs (39 atoms): 260 to 626 s each on 16 vCPUs (Intel Xeon, Intel Xeon 6975P-C).", "r²SCAN relaxation of a bicrystal and its third vector, in our DFT code, 4 runs (22 to 66 atoms): 7 to 52 s each on 16 vCPUs (AMD EPYC, Intel Xeon)."]}